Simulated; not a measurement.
{"formula": "Ta2FeNi", "space_group": "Amm2", "property": "Mössbauer parameters", "of": {"nucleus": "57Fe"}, "method": {"name": "r²SCAN", "program": "dft", "known_error": "In our tests its isomer shifts missed 37 measured ones by 0.07 mm/s on average, and its splittings were typically a quarter off, but far more in FeSi, FeP and FeSe and where d orbitals are nearly degenerate."}, "notes": ["The parameters are for atoms at rest. Velocities are for the γ ray of 14.41 keV. The splitting has the sign of eQVzz, for the excited level's tabulated quadrupole moment Q of +160 mb (Stone, IAEA, INDC(NDS)-0833, 2021).", "The isomer shift is against α-iron, at room temperature, from the density at the nucleus by a straight line that is fitted to the measured shifts of 37 sites.", "Spin–orbit coupling is left out, which can move the gradients at and beside Ta. In our tests it moved some heavy elements' by next to nothing, and Bi's in Bi₂Se₃ by over half.", "The remaining notes are on the crystal's structure and ground state.", "r²SCAN puts the magnetic metals Cr, Fe and Co too low in energy beside many of their compounds, so one that has been made can seem unstable, most of all where that element is among its competing phases."], "structure": {"cell": {"a": 4.026, "b": 2.972, "c": 9.496}, "sites": [["Ta", "2a", 0, 0, 0], ["Ta", "2b", 0.5, 0, 0.2884], ["Fe", "2a", 0, 0, 0.7386], ["Ni", "2b", 0.5, 0, 0.5625]], "relaxed_in": "r²SCAN", "starting_structure": "a calculated one from the Alexandria database"}, "values": {"sites": {"Fe": {"isomer_shift_mm_per_s": -0.39, "quadrupole_splitting_mm_per_s": 0.85, "Vzz_1e21_V_per_m2": 4.93, "asymmetry": 0.49, "Vzz_axis": "along b"}}}, "ground_state": {"method": "r²SCAN", "program": "dft", "energy_above_hull_meV_per_atom": 124, "magnetic_order": "none"}, "notes_on_the_results": {"notes": ["By Löwdin's projections, Fe's d orbitals hold 6.94 electrons, and dxy + dx²−y² − (dxz + dyz)/2 − dz² is +0.04, with z along the axis of Vzz. These counts move charge from anions to cations, so they compare only between sites with like neighbours, and to about 0.03 electron. A positive imbalance makes Vzz more positive, but uneven p orbitals, which aren't counted, often outweigh it."]}, "run_times": {"this_property": ["r²SCAN single point with electric field gradients, 2 runs (4 atoms): 24 s (6,804 k-points) and 47 s (18,468 k-points) on 16 vCPUs (AMD EPYC).", "r²SCAN single point (4 atoms, 3,888 k-points): 59 s on 4 vCPUs (AMD EPYC).", "Together these used 23 vCPU-minutes."]}}